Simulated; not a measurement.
{"formula": "TaNi15Ge4", "space_group": "P4/mmm", "property": "plasma frequency and Fermi velocity", "method": {"name": "r²SCAN", "program": "The DFT code and BoltzTraP2 26.3.1", "known_error": "In our tests on 28 metals, its plasma frequencies missed the measured ones by 13% in the median and were mostly too high, most of all in the magnets Fe and FeSn, at 1.7 and 2.6 times the measured."}, "notes": ["BoltzTraP2 interpolated the bands from 588 irreducible k-points. The sums over the Fermi surface are at 300 K, without spin–orbit coupling. The plasma frequency is Drude's, unscreened. All electrons are taken to have one mean free path λ, which isn't calculated. Correlations that make electrons heavier are left out."], "structure": {"cell": {"a": 3.559, "c": 17.728}, "sites": [["Ta", "1a", 0, 0, 0], ["Ni", "1c", 0.5, 0.5, 0], ["Ni", "2e", 0, 0.5, 0.5], ["Ni", "2h", 0.5, 0.5, 0.2024], ["Ni", "2h", 0.5, 0.5, 0.4006], ["Ni", "4i", 0, 0.5, 0.1029], ["Ni", "4i", 0, 0.5, 0.3018], ["Ge", "2g", 0, 0, 0.2054], ["Ge", "2g", 0, 0, 0.4018]], "relaxed_in": "r²SCAN", "starting_structure": "a calculated one from the Alexandria database"}, "values": {"plasma_frequency_eV": 1.94, "rms_fermi_velocity_1e5_m_per_s": 2.97, "resistivity_times_mean_free_path_1e-16_ohm_m2": 39.9, "lowest_plasma_frequency_eV": 1.27, "highest_plasma_frequency_eV": 2.2, "resistivity_times_mean_free_path_along_best_axis_1e-16_ohm_m2": 30.5, "resistivity_times_mean_free_path_along_worst_axis_1e-16_ohm_m2": 104}, "ground_state": {"method": "r²SCAN", "program": "dft", "energy_above_hull_meV_per_atom": 0, "magnetic_order": "none"}, "notes_on_the_results": {"notes": ["The plasma frequency is 2.20 eV in the ab plane and 1.27 along c, with a root mean square of 1.94. On their own k-mesh, these sums have 0.18 states per eV and atom at the Fermi level.", "The resistivity times λ is 30.5 × 10⁻¹⁶ Ω m² in the ab plane and 104 along c, with a harmonic mean of 39.9."]}, "run_times": {"this_property": ["r²SCAN single point with band energies, 8 runs (20 atoms, 256 k-points): from 21 s (bands at 108 k-points) to 75 s (bands at 320 k-points) on 16 vCPUs, summing to 5.2 min.", "BoltzTraP2, band interpolation and Boltzmann transport, 4 runs (20 atoms, 14 bands): from 4 s (45 irreducible k-points) to 6 s (588 irreducible k-points) on 4 vCPUs (AMD EPYC), summing to 20 s.", "Together these used 85 vCPU-minutes."]}}